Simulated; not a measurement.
{"guest": "O", "face": "CoSi(100)", "about": "O in place of Si, from the face inwards. That bears on whether it gathers at the face of a growing film of CoSi, or is buried in it. The face was cut from the crystal with a = 4.42 Å, with Co and Si outermost. In r²SCAN+rVV10 a thinner clean slab has a lower magnetic state, which isn't used.", "method": "Plane-wave PAW DFT in VASP 6.6.1, with its usual datasets at 450 eV. rev-vdW-DF2 made the structures, from the proposals of the learned potential PET-MAD. RPBE, BEEF-vdW and r²SCAN+rVV10 are single points on those, with all lengths scaled to each one's own lattice. The face is an ideal one, in a small cell with no other defect, and energies are electronic unless they say otherwise. The slab is Co40Si40, 9.7 Å thick with its lowest 24 atoms held, in a cell of 0.78 nm² by 23.3 Å. Its k-mesh is 3×3 for structures and 4×4 shifted for energies, which are extrapolated from a Gaussian smearing of 0.2 eV, and have a dipole correction. The slab's runs have no spin, and each state was tested for a magnet from one start in rev-vdW-DF2. Against rev-vdW-DF2's, lengths are +0.9% in RPBE, +0.3% in BEEF-vdW, -0.9% in r²SCAN+rVV10. The guest is counted from H2O less H2, in the gas, and the atom that it replaces from solid Si, which needn't be in equilibrium with this compound.", "search": "One Si atom was replaced in each of 4 of its planes. At each site, PET-MAD relaxed 32 starts up to 1.5 Å off the site, and DFT the lowest one or two that stayed within 2.4 Å of it and left the other atoms on theirs. Any structure in which whole planes of the film had slid was set aside, even if lower, since these values are for the unfaulted film. The guest may be lower between the atoms, on top of the face, or where a neighbour has filled the site, none of which is sought here, and nor is any barrier.", "known_errors": ["Our check against measurements, mostly quoted ones, had only lone atoms in pure metals, with no halogen and only two on a lattice site. It added the interstitials' zero-point energies. For the deepest H's energy against the enthalpy of solution in the bulk, in 14 cases (H), rev-vdW-DF2 was off by a mean 0.11 eV (24% of their mean size), and by 21% in the changes between them, which met our mark. The first figure is 42% in RPBE, 52% in BEEF-vdW and 23% in r²SCAN+rVV10. For the face's state against the deepest, beside the enthalpy of segregation, in 15 cases (C, S, Si and H), rev-vdW-DF2 was off by a mean 0.29 eV (23% of their mean size), and by 56% in the changes between them, which missed our mark. The first figure is 25% in RPBE, 25% in BEEF-vdW and 30% in r²SCAN+rVV10. Those on a lattice site were off by 0.70 eV (50%) and 0.75 eV (79%), against measurements that we had marked beforehand as weak.", "In random samples, the differences between a case's states and tops moved by a mean 0.01 eV (1% of their mean size) and at most 0.10 eV, in 174 cases, with two more k-points each way in rev-vdW-DF2. Lone atoms' formation energies then moved by a mean 0.01 eV (1% of their mean size) and at most 0.14 eV, in 171 cases. The Bader charges' grid wasn't tested.", "Our DFT code, a second code with its own datasets, differed on the energies between states and tops by a mean 0.02 eV (1% of their mean size) and at most 0.14 eV, in 122 cases, and in r²SCAN+rVV10 by a mean 0.02 eV (1% of their mean size) and at most 0.15 eV, in 122 cases. It didn't repeat the formation energies.", "On lattice sites, a larger slab moved those differences in rev-vdW-DF2 by a mean 0.11 eV (13% of their mean size) and at most 0.53 eV, in 18 cases, and the formation energies by a mean 0.09 eV (5% of their mean size) and at most 0.59 eV, in 20 cases.", "Between the atoms, a larger slab moved those differences in rev-vdW-DF2 by a mean 0.08 eV (4% of their mean size) and at most 0.37 eV, in 9 cases, and the formation energies by a mean 0.05 eV (4% of their mean size) and at most 0.20 eV, in 9 cases.", "With three times the starts, on the same potential, 1 of 119 states and 1 of 15 tops were new or over 0.05 eV lower."], "sites": [{"site_under_the_outermost_atoms_Å": 0.0, "the_guest_lies": "beside or over the vacancy, rather than in it", "formation_energy_eV": {"rev-vdW-DF2": 2.1, "RPBE": 2.34, "BEEF-vdW": 2.15, "r²SCAN+rVV10": 2.29, "range": "0.24 eV, 11% of their mean size", "signs": "agree"}, "energy_over_that_at_4.4_Å_eV": {"rev-vdW-DF2": -1.76, "RPBE": -1.93, "BEEF-vdW": -1.98, "r²SCAN+rVV10": -1.83, "range": "0.22 eV, 12% of their mean size", "signs": "agree"}, "in_rev-vdW-DF2": {"move_off_the_site_Å": 1.26, "height_over_the_clean_face's_outermost_atoms_Å": 0.59, "nearest_neighbours_Å": {"Co": [1.77, 1.78]}, "bader_charge_e": -0.8, "largest_move_of_a_film_atom_Å": 0.15, "it_and_its_neighbours_Å": "O 0.00 0.00 0.59; Co 0.11 -1.64 -0.06; Co -1.11 0.42 -0.74"}}, {"site_under_the_outermost_atoms_Å": 0.6, "the_guest_lies": "beside or over the vacancy, rather than in it", "formation_energy_eV": {"rev-vdW-DF2": 1.87, "RPBE": 2.07, "BEEF-vdW": 1.82, "r²SCAN+rVV10": 1.9, "range": "0.25 eV, 13% of their mean size", "signs": "agree"}, "energy_over_that_at_4.4_Å_eV": {"rev-vdW-DF2": -1.99, "RPBE": -2.21, "BEEF-vdW": -2.31, "r²SCAN+rVV10": -2.22, "range": "0.32 eV, 15% of their mean size", "signs": "agree"}, "in_rev-vdW-DF2": {"move_off_the_site_Å": 1.71, "height_over_the_clean_face's_outermost_atoms_Å": 0.47, "nearest_neighbours_Å": {"Si": [1.64], "Co": [2.09]}, "bader_charge_e": -1.33, "largest_move_of_a_film_atom_Å": 0.29, "it_and_its_neighbours_Å": "O 0.00 0.00 0.47; Si -1.05 -1.20 0.06; Co -1.60 1.23 -0.08"}}, {"site_under_the_outermost_atoms_Å": 3.0, "the_guest_lies": "beside or over the vacancy, rather than in it", "formation_energy_eV": {"rev-vdW-DF2": 3.35, "RPBE": 3.81, "BEEF-vdW": 3.66, "r²SCAN+rVV10": 3.57, "range": "0.46 eV, 13% of their mean size", "signs": "agree"}, "energy_over_that_at_4.4_Å_eV": {"rev-vdW-DF2": -0.51, "RPBE": -0.47, "BEEF-vdW": -0.46, "r²SCAN+rVV10": -0.55, "range": "0.09 eV, 18% of their mean size", "signs": "agree"}, "in_rev-vdW-DF2": {"move_off_the_site_Å": 1.43, "height_over_the_clean_face's_outermost_atoms_Å": -1.9, "nearest_neighbours_Å": {"Si": [1.76], "Co": [1.86, 1.95, 2.03]}, "bader_charge_e": -1.24, "largest_move_of_a_film_atom_Å": 0.34, "it_and_its_neighbours_Å": "O 0.00 0.00 -1.90; Si -0.18 -0.76 -0.32; Co -1.68 0.76 -2.13; Co 0.63 1.57 -0.93; Co -0.25 -1.62 -3.09"}}, {"site_under_the_outermost_atoms_Å": 4.4, "the_guest_lies": "beside or over the vacancy, rather than in it", "formation_energy_eV": {"rev-vdW-DF2": 3.86, "RPBE": 4.27, "BEEF-vdW": 4.13, "r²SCAN+rVV10": 4.12, "range": "0.41 eV, 10% of their mean size", "signs": "agree"}, "in_rev-vdW-DF2": {"move_off_the_site_Å": 1.15, "height_over_the_clean_face's_outermost_atoms_Å": -3.85, "nearest_neighbours_Å": {"Si": [1.73], "Co": [1.89, 1.96, 2.07]}, "bader_charge_e": -1.25, "largest_move_of_a_film_atom_Å": 0.15, "it_and_its_neighbours_Å": "O 0.00 0.00 -3.85; Si -1.37 -0.34 -2.85; Co 0.02 -1.79 -4.45; Co -1.24 0.54 -5.27; Co 1.00 -0.32 -2.07"}}], "doubts": ["Some of these results are doubtful; see the notes after them."], "notes_on_the_results": {"doubts": ["The clean slab may be a magnet, as its test with spin gave no usable energy."]}, "run_times": ["rev-vdW-DF2 single points on a crystal at several volumes in VASP, 2 runs (2 to 8 atoms): 395 to 525 s each on 16 vCPUs (AMD EPYC).", "RPBE single points on a crystal at several volumes in VASP, 2 runs (2 to 8 atoms): 23 to 93 s each on 16 vCPUs (AMD EPYC).", "BEEF-vdW single points on a crystal at several volumes in VASP, 2 runs (2 to 8 atoms): 395 to 598 s each on 16 vCPUs (AMD EPYC).", "r²SCAN+rVV10 single points on a crystal at several volumes in VASP, 2 runs (2 to 8 atoms): 354 to 367 s each on 16 vCPUs (AMD EPYC).", "a search with the learned potential PET-MAD, 5 runs (80 atoms): 86 to 124 s each on 16 vCPUs (AMD EPYC).", "rev-vdW-DF2 relaxation of a slab in VASP, with the learned potential PET-MAD choosing the steps, 9 runs (80 atoms): 694 to 1,271 s each on 16 vCPUs (AMD EPYC, Intel Xeon).", "rev-vdW-DF2 single point on a slab in VASP, with Bader's charges by critic2, 7 runs (80 atoms): 710 to 1,699 s each on 16 vCPUs (AMD EPYC, Intel Xeon).", "RPBE, BEEF-vdW and r²SCAN+rVV10 single points on a slab in VASP, 5 runs (80 atoms): 2,099 to 3,894 s each on 16 vCPUs (AMD EPYC, Intel Xeon).", "rev-vdW-DF2 test for spin in VASP, 5 runs (80 atoms): 3,398 to 12,930 s each on 16 vCPUs (AMD EPYC).", "rev-vdW-DF2 relaxation of a molecule, and its single points in four functionals, in VASP, 2 runs (2 to 3 atoms): 132 to 209 s each on 16 vCPUs (AMD EPYC)."]}